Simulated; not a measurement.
{"formula": "GdIrBN", "space_group": "P4/nmm", "property": "Mössbauer parameters", "of": {"nucleus": "155Gd"}, "method": {"name": "r²SCAN", "program": "dft", "known_error": "In our tests its isomer shifts missed 17 measured ones by 0.02 mm/s on average, of a range of 0.7."}, "notes": ["The parameters are for atoms at rest. Velocities are for the γ ray of 86.5 keV. The coupling is eQVzz, for the ground level's tabulated quadrupole moment Q of +1270 mb (Stone, IAEA, INDC(NDS)-0833, 2021).", "The isomer shift is against a source in SmPd₃, from the density at the nucleus by a straight line that is fitted to the measured shifts of 17 sites. Thirteen of those sites are in closely related silicides, and none is in an oxide. In our tests on three metals, Vzz was 0.4 to 1.6 times the measured one.", "Spin–orbit coupling is left out, which can move the gradients at and beside Gd and Ir. In our tests it moved some heavy elements' by next to nothing, and Bi's in Bi₂Se₃ by over half.", "The gradients are those of the magnetic state, whose order, uneven filling of the orbitals or slight distortion can give a site a gradient or an asymmetry that the structure's symmetry forbids.", "The remaining notes are on the crystal's structure and ground state.", "r²SCAN can choose the wrong magnetic order in a metal."], "caution": "The crystal's structure or ground state is in some doubt; see the notes after the results.", "values": {"sites": {"Gd": {"isomer_shift_mm_per_s": 0.55, "quadrupole_coupling_mm_per_s": -10.05, "Vzz_1e21_V_per_m2": -22.8, "asymmetry": 0, "Vzz_axis": "along c (towards a neighbouring N)"}}}, "structure": {"origin_choice": 2, "cell": {"a": 3.75, "c": 7.486}, "sites": [["Gd", "2c", 0.25, 0.25, 0.3365], ["Ir", "2a", 0.75, 0.25, 0], ["B", "2c", 0.25, 0.25, 0.8464], ["N", "2c", 0.25, 0.25, 0.6461]], "relaxed_in": "r²SCAN", "starting_structure": "a calculated one from the Open Quantum Materials Database"}, "ground_state": {"method": "r²SCAN", "program": "dft", "energy_above_hull_meV_per_atom": 0, "magnetic_order": "antiferromagnetic", "kind_of_order_is_decided_in_this_method": false}, "notes_on_the_results": {"notes": ["No hyperfine field is given, since in our tests at Eu and Gd its contact part was 3 to 8 times the whole measured field.", "The remaining notes are on the crystal's structure and ground state.", "The magnetic order is undecided, since the lowest states are too close to rank with confidence."]}, "run_times": {"this_property": ["r²SCAN single point with electric field gradients, 2 runs (16 atoms, spin-polarised): 12 s (484 k-points) and 48 s (864 k-points) on 16 vCPUs."]}}